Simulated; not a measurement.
{"formula": "GaAl4Sb5", "space_group": "Imm2", "property": "vacancy", "of": {"defect": "Sb vacancy", "site": ["Sb", "2b", 0, 0.5, 0.7476], "charge": 0}, "method": {"name": "r²SCAN+rVV10 supercell, relaxed in a fixed cell", "program": "dft", "known_error": "In 25 pure metals the vacancy's energy was 0.3 eV from the measured one on average and up to 1.1 eV off, and five vacancies other than O's in compounds with a gap were 0.2 to 1.1 eV too low; no alloy or metallic compound was checked, and of magnetic compounds only two oxides, whose O vacancies were 0.3 and 0.9 eV too high."}, "notes": ["It is in a supercell of 60 atoms that repeats every 13.0 Å.", "In the compound the chemical potential of Sb is at most its element's, and wherever it is lower, the vacancy costs less by as much.", "Only the neutral defect was calculated, though in a crystal with a gap a charged one may cost less.", "An element's sites are numbered in the order in which the structure lists them.", "The values leave out spin–orbit coupling.", "The remaining notes are on the crystal's structure and ground state.", "The gap in r²SCAN+rVV10 is typically 20 to 30% too narrow, by our tests.", "With spin–orbit coupling a gap in r²SCAN+rVV10 is usually too narrow, so it needn't be nearer the real one than the gap without."], "structure": {"cell": {"a": 4.35, "b": 21.729, "c": 6.142}, "sites": [["Ga", "2a", 0, 0, 0], ["Al", "4d", 0, 0.1996, 0.0005], ["Al", "4d", 0, 0.4004, 0.0001], ["Sb", "2b", 0, 0.5, 0.7476], ["Sb", "4d", 0, 0.0994, 0.7503], ["Sb", "4d", 0, 0.2999, 0.7506]], "relaxed_in": "r²SCAN+rVV10", "starting_structure": "a calculated one from the Materials Project"}, "values": {"formation_energy_with_its_atom_put_in_its_element_eV": 3.64, "the_same_with_no_atom_moved_eV": 4.11, "element_as": "rhombohedral Sb (space group R-3m)", "change_of_net_moment_muB": null}, "ground_state": {"method": "r²SCAN+rVV10", "program": "dft", "energy_above_hull_meV_per_atom": 1, "magnetic_order": "none"}, "notes_on_the_results": {"notes": ["Of the sites that DFT relaxed, the cheapest is Sb1.", "Relaxing moves the nearest atoms: 2 Ga by 0.36 Å inwards; 2 Al by 0.39 Å inwards on average.", "It has no moment in this cell, where both spins share an odd number of electrons equally, though a lone vacancy would have at least one unpaired. The crystal's gap in r²SCAN+rVV10 is 1.28 eV, and the vacancy leaves 1.0 electrons in it, about 0.4 eV above the valence band (from 0.1 to 0.8 eV in this cell), and 5.0 empty states in it, about 0.8 eV above the valence band (from 0.1 to 1.0 eV in this cell).", "A learned potential (PET-OMat) gave DFT its first guesses, and found no other low minimum by pushing the atoms around this vacancy. From the undistorted crystal, DFT reached the same energy. Also relaxed: Sb2, 0.17 eV higher (its largest move is Al's 0.72 Å and its shortest new contact is Al–Al at 3.00 Å); Sb3, 0.30 eV higher (its largest move is Al's 0.60 Å, its shortest new contact is Al–Al at 3.24 Å and its highest filled level lies about 0.3 eV above the valence band)."]}, "run_times": {"this_property": ["The learned potential PET-OMat, relaxations of a supercell with a vacancy (59 atoms, 3 defect positions): 42 s on 16 vCPUs (Intel Xeon).", "r²SCAN+rVV10 relaxation in a fixed cell, 9 runs (8 k-points): from 31 s (60 atoms, 4 steps) to 4.1 min (59 atoms, spin-polarised, 11 steps) on 16 vCPUs (AMD EPYC), summing to 15 min.", "r²SCAN+rVV10 single point, 16 runs (59 atoms, 8 k-points): from 25 s to 97 s (spin-polarised) on 16 vCPUs (AMD EPYC), summing to 15 min.", "r²SCAN+rVV10 single point, 2 runs (10 atoms, 48 k-points): 9 to 13 s each on 4 vCPUs (Intel Xeon).", "Together these used 8.3 vCPU-hours.", "Its runs, timed or not, include those on the perfect crystal, but not any shared ones behind its element's energy."]}}